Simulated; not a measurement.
{"formula": "AgCd2AlTe4", "space_group": "I-42m", "property": "band gap under pressure", "method": {"name": "r²SCAN+rVV10, from cells of slightly less and more volume with the shape and atoms relaxed, at 0 K", "program": "dft", "known_error": "In our tests of r²SCAN on nine mostly stiff crystals without moments, the gap's dE/d ln V was on average 1.0 eV from the measured one and its dE/dP 7 meV per GPa, though a soft crystal's error per GPa can be many times that."}, "notes": ["The slopes leave out spin–orbit coupling, which can change them.", "The remaining notes are on the crystal's structure and ground state.", "r²SCAN+rVV10 puts Cu's and Ag's filled d levels too high, so such a compound's gap is typically 0.6 to 1.1 eV too narrow, and can close.", "With spin–orbit coupling a gap in r²SCAN+rVV10 is usually too narrow, so it needn't be nearer the real one than the gap without."], "values": {"gap_slope_with_pressure_meV_per_GPa": 79.8, "gap_slope_with_log_volume_eV": -3.66, "least_direct_gap_slope_with_log_volume_eV": -3.66, "hydrostatic_bulk_modulus_GPa": 45.9}, "structure": {"cell": {"a": 6.431, "c": 12.524}, "sites": [["Ag", "2a", 0, 0, 0], ["Cd", "4d", 0, 0.5, 0.25], ["Al", "2b", 0, 0, 0.5], ["Te", "8i", 0.239, 0.239, 0.3825]], "relaxed_in": "r²SCAN+rVV10", "starting_structure": "a calculated one, made by putting other elements into a structure from the Materials Project or the Crystallography Open Database and relaxing it with the learned potential PET-OMat"}, "ground_state": {"method": "r²SCAN+rVV10", "program": "dft", "energy_above_hull_meV_per_atom": 1, "band_gap_eV": 1.41, "band_gap_with_spin_orbit_eV": 1.21, "magnetic_order": "none"}, "notes_on_the_results": {"notes": ["With 2% less and more volume (steps of 0.02 in ln V), and the shape and atoms relaxed, the pressure changes by +0.96 and −0.87 GPa, which is a bulk modulus of 45.9 GPa. Each 1% of volume changes a by 0.33% and c by 0.34%.", "The r²SCAN+rVV10 gap changes by +74 meV when squeezed and by −72 meV when stretched, so dE/d ln V is −3.66 eV and dE/dP is 79.8 meV per GPa.", "The gap stays direct, so the least direct gap has nearly the same slope."]}, "run_times": {"this_property": ["r²SCAN+rVV10 relaxation in a fixed cell, 5 runs (8 atoms, 147 k-points): from 9 s (1 step) to 19 s (3 steps) on 16 vCPUs (AMD EPYC), summing to 72 s.", "r²SCAN+rVV10 single point with band energies, 3 runs (8 atoms, bands at 31 k-points): from 18 s (36 k-points) to 28 s (32 k-points) on 4 vCPUs (AMD EPYC), summing to 73 s.", "Together these used 24 vCPU-minutes."]}}